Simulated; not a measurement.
{"formula": "Ca6Sb3O2", "space_group": "I4/mmm", "property": "optical response and colour of a metal", "method": {"name": "r²SCAN+rVV10", "program": "dft", "known_error": "In our tests on 21 metals, its reflectance near 633 nm missed the measured one by 4 percentage points in the median, but by 19 to 28 in copper, TiN and AuAl₂, and in an earlier test by 38 in VN."}, "notes": ["The spectrum is that of independent particles, without local fields or spin–orbit coupling. The free electrons' damping isn't calculated, but taken as 0.1 eV. The transitions between bands are smeared by 0.1 eV, and their lifetimes, which would smooth peaks and dips, are left out.", "A reflectance is a flat surface's at normal incidence, and the colour is that of its mirror reflection in daylight. They and ε are means over polarisations. The film is free-standing and has that mean ε, and the sunlight is AM1.5G. The sphere is far smaller than the wavelength, and a value for a range is a mean over photon energy.", "The lowest plasmon is taken as the first energy at which ε₁ rises through zero with an ε₂ under 2, or under 5 if that zero is sharp. The strongest peak of energy loss can lie far higher."], "structure": {"cell": {"a": 4.676, "c": 25.072}, "sites": [["Ca", "4e", 0, 0, 0.3073], ["Ca", "8g", 0, 0.5, 0.0858], ["Sb", "2a", 0, 0, 0], ["Sb", "4e", 0, 0, 0.1789], ["O", "4e", 0, 0, 0.398]], "relaxed_in": "r²SCAN+rVV10", "starting_structure": "a calculated one from the Alexandria database"}, "values": {"unscreened_plasma_energy_of_free_electrons_eV": 2.28, "least_unscreened_plasma_energy_over_polarisations_eV": 1.79, "polarisation_of_plasmon_and_onset": "across c", "lowest_plasmon_eV": 1.26, "interband_onset_eV": null, "width_of_clear_window_above_plasmon_eV": 0.0, "reflectance_percent": {"450 nm": 24, "550 nm": 21, "633 nm": 15, "650 nm": 14}, "permittivity_at_633_nm": {"ε1": 5.3, "ε2": 0.21}, "interband_ε2": {"0.5 eV": 14, "0.75 eV": 5.0, "1 eV": 2.2, "1.25 eV": 0.95, "1.5 eV": 0.32, "2 eV": 0.15, "3 eV": 3.3, "5 eV": 11}, "colour_CIELAB": {"L*": 52, "a*": -5, "b*": -7, "C*": 9}, "sunlight_absorbed_by_an_opaque_piece_percent": 74, "daylight_through_a_10_nm_film_percent": 83, "width_of_hyperbolic_range_eV": 0.0, "absorption_of_a_small_sphere_in_water_um2_per_um3": {"400 to 700 nm": 3.9, "700 to 1350 nm": 13}, "mean_interband_ε2_from_800_to_2500_nm": 3.5}, "ground_state": {"method": "r²SCAN+rVV10", "program": "dft", "energy_above_hull_meV_per_atom": 85, "magnetic_order": "none"}, "notes_on_the_results": {"notes": ["The free electrons' plasma energy is 2.28 eV (2.5 across c and 1.8 along c). The plasmon is given for light polarised across c, where the crystal conducts best. With the transitions between bands, the lowest plasmon lies at 1.26 eV, where that polarisation's ε₁ rises through zero and ε₂, with the free electrons' part, is 1.3. By axis, the lowest plasmons are: 1.26 eV across c and 1.17 eV along c.", "Up to 8 eV, the mean ε₂ of the transitions between bands has a local peak of 11 at 5.0 eV. For light polarised across c, the ε₂ of the transitions between bands is already over 1 at 0.3 eV, the lowest energy that is looked at, so no onset is given. But it falls under 1 higher up. Counting only energies below 5 eV, it stays there longest from 1.26 eV, and that stretch ends at 2.27 eV. It is over 1 at the plasmon, so no clear window, in which it would stay under 1, opens there.", "At 633 nm, depending on the polarisation, it reflects 14% across c and 18% along c, a contrast of 4 points.", "Between 0.5 and 5 eV, a small sphere of it in water absorbs with its most prominent peak at 1.02 eV, where its cross-section for each volume is 38 μm² per μm³ and ε is −3.0 + 2.4i for the polarisation that absorbs most. The sphere's plasmon needs ε₁ near −3.5 and a small ε₂.", "From 5.51 eV to 5.89 eV, ε₁ is negative for one polarisation and positive for another, and that is the widest of several such stretches. But to count as hyperbolic it has to be larger in size than ε₂ in both, and no such range is 0.05 eV wide. Within that stretch it comes nearest at 5.81 eV, where ε is −1.8 + 6.4i across c and 2.3 + 8.0i along c."]}, "run_times": {"this_property": ["r²SCAN+rVV10 single point with independent-particle optics (11 atoms, 243 k-points, 165 bands, k·p interpolation between the k-points): 1.7 min on 4 vCPUs (AMD EPYC)."]}}